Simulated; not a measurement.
{"material": "amorphous SiO₂/largely crystalline HfO₂ with an oxide layer of 75% Sr and 25% Al", "family": "dipole layers between amorphous silica and largely crystalline hafnia", "design": {"dopant": "Al", "codopant": "Sr", "share": 75}, "added_cations_1e14_per_cm2": {"Al": 1.81, "Sr": 5.44}, "method": "Learned potentials made this structure. NEP89 quenched the two films, and PET-MAD relaxed them, and then, with every mass set to 25 u, melted the middle of the stack at 5000 K, held it at 3200 K for 4.5 ps, cooled it to 1400 K in 9 ps and then to 100 K, and relaxed it. r²SCAN at 500 eV (PAW, Γ point, dipole correction) then relaxed it for up to 12 steps, towards 0.12 eV/Å. Atoms tagged 0 stayed where the potentials put them, and those tagged 2 moved as one body. The undoped stacks' and crystalline oxides' values were calculated beforehand in the DFT code, with the same PAW files. A threshold shift is the vacuum step of a blank, which is the same stack with a layer of HfO₂, less this stack's.", "check_against_measurements": "This method missed its check: for six elements, differences between mean shifts were 0.32 V off, where 0.25 was allowed and predicting no change gives 0.44. That supports a large change's direction, and not its size. The other quantities are unchecked. Measured with Al alone, in other stacks: +40 mV for each 10¹⁴/cm² (Suarez-Segovia et al., IEEE Electron Device Letters), and +0.12 V for 0.56 nm of its oxide (Zheng et al., IEEE Transactions on Electron Devices, 2022). Measured with Sr alone, in other stacks: the most negative of five caps of unknown dose (Kirsch et al., Applied Physics Letters, 2008), whose shifts were 0.25 to 0.6 V in size (Sivasubramani et al., VLSI Symposium 2007).", "limits": "There is no silicon channel, gate metal or fixed charge, and the layer was put at the interface by hand. The potentials have no explicit long-range electrostatics. PET-MAD's energies favour large dipoles more than r²SCAN's do, so it probably exaggerates differences between layers. The slab's free faces can set its gap. The melt's height is fixed by an assumed volume for each oxide, which the added thickness mostly repeats.", "note": "This is one small glass. Its step scatters from glass to glass by 0.6 to 1.2 V, depending on the layer, so only the mean of many is a prediction. A state's shares are as the DFT code divides it among the atoms, and another division would give other shares.", "zero_of_the_shifts": "The blank only adds HfO₂ to HfO₂, which should shift nothing, yet its vacuum step lies 0.26 ± 0.05 V from that of the stack with no layer, for an unknown cause. So the zero of these shifts is unsure by about that much, and those from the blank were mostly more negative than the measured ones.", "threshold_shift_of_all_cells_V": {"mean": -0.864, "standard_error": 0.083, "cells": 128, "mean_from_the_stack_with_no_layer": -0.599}, "r2SCAN": {"vacuum_step_hafnia_less_silica_eV": -0.535, "slab_gap_eV": 4.207, "highest_filled_state_shares": {"O": 0.96, "Si": 0.01, "Hf": 0.02, "Al": 0.01, "Sr": 0.01}, "lowest_empty_state_shares": {"O": 0.63, "Si": 0.11, "Hf": 0.11, "Al": 0.0, "Sr": 0.15}, "threshold_shift_V": -1.035, "largest_force_left_eV_per_angstrom": 0.048, "dopants": {"Al": {"effective_coordination_number": 4.88, "oxygen_bond_angstrom": 1.843, "share_of_its_oxygens_on_Si": 0.12, "share_of_its_oxygens_on_Hf": 0.75}, "Sr": {"effective_coordination_number": 5.23, "oxygen_bond_angstrom": 2.57, "share_of_its_oxygens_on_Si": 0.43, "share_of_its_oxygens_on_Hf": 0.65}}, "Si_O_Si_bridges": 44, "oxygens_on_one_Si": 8, "O_O_bonds": 0}, "structure_from_the_learned_potentials": {"cell_angstrom": [10.5, 10.5, 29.0], "elements": "O Si Si O O Si Si O O Si O O O O O O Si Si O O O O O Si O O O O O Si O O Si Si Si O O O O O Si O Si O O Si O Si O O O O O O Si Si Si O Si O Si O O O O O Si Si Si O O O O O O O Hf O O Hf Hf O Hf O Hf O O Hf O O O Hf O O Hf O Hf O O Hf O O O O Hf O O O Hf Hf O O O Hf O Hf O Hf O O O Hf O Hf O Hf O O O Hf O O Hf O O Hf O Hf O O O Hf O O O O O Al Al Sr Sr O O O O O Sr Sr Sr O Sr", "tags": "01110110100100100000110011110000010110001101001101000110001101001101100012212112121121211212222111121122221221122221211121122112121112212211212211111111111111111", "positions_angstrom": [[3.617, 1.126, 7.432], [1.54, 1.138, 10.858], [4.995, 9.918, 12.303], [7.997, 0.862, 10.127], [2.63, 7.328, 5.605], [8.222, 3.986, 12.112], [2.575, 1.291, 13.536], [6.095, 4.151, 5.842], [6.865, 4.763, 12.594], [1.507, 3.139, 6.228], [9.418, 0.23, 6.059], [1.796, 8.005, 10.059], [2.141, 4.634, 5.989], [0.182, 6.115, 6.051], [6.121, 2.802, 10.18], [10.441, 2.784, 5.896], [6.279, 2.517, 6.032], [1.749, 6.162, 6.381], [7.219, 9.412, 6.91], [8.988, 1.961, 7.982], [1.461, 0.41, 14.289], [3.227, 2.463, 14.468], [2.459, 2.173, 5.331], [8.832, 9.543, 7.012], [9.406, 4.019, 13.175], [1.805, 10.143, 11.338], [8.189, 7.278, 10.78], [5.441, 6.791, 13.281], [9.32, 8.074, 6.615], [2.61, 7.685, 8.701], [4.846, 8.746, 6.372], [6.202, 2.205, 7.631], [6.778, 5.261, 6.832], [5.472, 5.615, 12.208], [9.443, 6.507, 6.987], [0.097, 1.281, 10.105], [5.845, 0.576, 11.538], [1.699, 2.822, 7.823], [9.465, 6.393, 8.618], [7.808, 2.2, 5.58], [9.242, 7.526, 12.037], [5.666, 6.274, 10.742], [3.26, 8.761, 6.148], [10.225, 6.262, 11.386], [5.09, 1.649, 5.316], [9.194, 1.832, 6.357], [2.737, 1.63, 9.891], [1.369, 8.595, 11.535], [9.324, 9.931, 8.51], [8.557, 4.531, 10.57], [3.969, 6.852, 9.014], [2.619, 8.9, 7.626], [6.53, 4.688, 8.332], [1.963, 7.707, 12.72], [6.889, 1.626, 10.976], [3.077, 2.262, 8.459], [6.088, 8.315, 7.278], [6.265, 6.781, 6.788], [9.082, 6.035, 10.16], [5.848, 9.407, 13.568], [3.602, 1.123, 5.801], [1.736, 2.026, 12.238], [8.343, 5.433, 6.488], [1.749, 6.509, 7.989], [4.661, 8.749, 11.152], [10.228, 8.79, 11.82], [5.746, 3.326, 8.709], [9.292, 0.905, 9.189], [5.087, 7.593, 10.03], [5.972, 8.356, 8.911], [3.092, 10.142, 5.298], [4.138, 3.494, 8.559], [4.169, 9.663, 18.875], [0.214, 7.918, 21.678], [0.262, 9.669, 23.633], [9.157, 7.118, 17.061], [1.628, 9.668, 22.158], [2.793, 10.045, 16.408], [6.137, 1.265, 17.742], [6.877, 2.661, 22.177], [0.486, 7.853, 19.516], [5.466, 0.916, 21.688], [7.685, 2.679, 17.787], [1.38, 4.539, 17.731], [9.469, 4.412, 23.269], [7.864, 2.829, 15.831], [8.321, 9.665, 23.698], [0.35, 4.548, 19.392], [1.4, 0.642, 18.021], [7.988, 4.411, 21.89], [8.517, 7.391, 13.468], [6.877, 6.162, 22.176], [3.064, 9.666, 23.693], [8.323, 6.165, 23.698], [1.628, 2.667, 22.156], [1.49, 9.65, 20.056], [5.436, 8.024, 19.561], [4.145, 2.677, 19.431], [1.297, 5.231, 14.874], [6.88, 9.663, 22.172], [9.582, 9.319, 18.982], [6.476, 9.7, 20.059], [5.507, 2.661, 23.649], [5.462, 4.411, 21.69], [1.627, 6.168, 22.158], [2.743, 7.918, 21.874], [6.416, 4.56, 17.983], [7.992, 7.913, 21.885], [9.467, 7.914, 23.268], [5.2, 4.331, 19.62], [9.558, 6.327, 19.657], [5.463, 7.907, 21.69], [8.322, 2.661, 23.702], [9.469, 0.914, 23.267], [5.508, 6.16, 23.649], [0.1, 0.816, 19.485], [0.212, 4.416, 21.677], [5.325, 1.019, 19.528], [1.647, 8.115, 17.923], [6.582, 7.585, 18.0], [0.264, 2.667, 23.634], [2.088, 3.887, 16.022], [6.673, 2.694, 19.974], [4.21, 4.415, 23.271], [5.506, 9.664, 23.639], [5.179, 6.142, 16.868], [4.032, 4.684, 16.136], [2.746, 0.915, 21.872], [9.054, 1.42, 18.418], [4.21, 7.914, 23.271], [6.82, 5.972, 15.642], [7.392, 9.195, 15.803], [8.93, 9.08, 17.06], [2.741, 4.42, 21.874], [0.263, 6.165, 23.635], [6.668, 7.72, 14.513], [0.216, 0.921, 21.676], [4.212, 0.914, 23.269], [0.889, 2.667, 19.986], [9.031, 4.282, 18.222], [7.994, 0.914, 21.882], [8.007, 6.071, 18.489], [3.065, 2.666, 23.685], [3.065, 6.168, 23.69], [4.432, 6.176, 18.846], [7.722, 2.389, 12.166], [4.243, 4.631, 12.454], [2.467, 9.676, 18.196], [1.28, 0.566, 16.155], [9.245, 5.113, 15.387], [2.2, 7.973, 15.224], [6.701, 6.174, 20.116], [1.517, 6.113, 20.077], [10.26, 10.048, 16.034], [4.758, 7.749, 15.8], [0.82, 2.321, 15.908], [5.463, 3.604, 14.484], [5.153, 10.193, 16.089], [9.523, 1.599, 14.362], [3.77, 0.283, 12.985], [1.819, 5.132, 12.519]]}, "structure_after_r2SCAN": {"cell_angstrom": [10.5, 10.5, 29.0], "elements": "O Si Si O O Si Si O O Si O O O O O O Si Si O O O O O Si O O O O O Si O O Si Si Si O O O O O Si O Si O O Si O Si O O O O O O Si Si Si O Si O Si O O O O O Si Si Si O O O O O O O Hf O O Hf Hf O Hf O Hf O O Hf O O O Hf O O Hf O Hf O O Hf O O O O Hf O O O Hf Hf O O O Hf O Hf O Hf O O O Hf O Hf O Hf O O O Hf O O Hf O O Hf O Hf O O O Hf O O O O O Al Al Sr Sr O O O O O Sr Sr Sr O Sr", "tags": "01110110100100100000110011110000010110001101001101000110001101001101100012212112121121211212222111121122221221122221211121122112121112212211212211111111111111111", "positions_angstrom": [[3.617, 1.126, 7.432], [1.566, 1.145, 10.828], [5.024, 9.895, 12.19], [8.03, 0.885, 10.134], [2.63, 7.328, 5.605], [8.27, 3.944, 12.048], [2.641, 1.269, 13.441], [6.095, 4.151, 5.842], [6.981, 4.801, 12.548], [1.507, 3.139, 6.228], [9.418, 0.23, 6.059], [1.779, 8.005, 10.031], [2.141, 4.634, 5.989], [0.182, 6.115, 6.051], [6.136, 2.83, 10.173], [10.441, 2.784, 5.896], [6.279, 2.517, 6.032], [1.749, 6.162, 6.381], [7.219, 9.412, 6.91], [8.988, 1.961, 7.982], [1.467, 0.407, 14.101], [3.356, 2.37, 14.405], [2.459, 2.173, 5.331], [8.832, 9.543, 7.012], [9.505, 3.93, 13.039], [1.816, 10.151, 11.29], [8.201, 7.233, 10.777], [5.557, 6.857, 13.143], [9.32, 8.074, 6.615], [2.61, 7.685, 8.701], [4.846, 8.746, 6.372], [6.202, 2.205, 7.631], [6.778, 5.261, 6.832], [5.575, 5.619, 12.156], [9.443, 6.507, 6.987], [0.123, 1.302, 10.076], [5.791, 0.552, 11.35], [1.699, 2.822, 7.823], [9.465, 6.393, 8.618], [7.808, 2.2, 5.58], [9.297, 7.507, 11.987], [5.713, 6.227, 10.656], [3.26, 8.761, 6.148], [10.262, 6.244, 11.331], [5.09, 1.649, 5.316], [9.194, 1.832, 6.357], [2.773, 1.594, 9.862], [1.374, 8.612, 11.499], [9.324, 9.931, 8.51], [8.596, 4.476, 10.498], [3.969, 6.852, 9.014], [2.619, 8.9, 7.626], [6.53, 4.688, 8.332], [1.971, 7.713, 12.665], [6.876, 1.623, 10.94], [3.077, 2.262, 8.459], [6.088, 8.315, 7.278], [6.265, 6.781, 6.788], [9.093, 5.996, 10.145], [5.978, 9.446, 13.391], [3.602, 1.123, 5.801], [1.833, 2.062, 12.165], [8.343, 5.433, 6.488], [1.749, 6.509, 7.989], [4.63, 8.702, 11.104], [10.236, 8.796, 11.738], [5.746, 3.326, 8.709], [9.309, 0.908, 9.185], [5.103, 7.561, 10.011], [5.972, 8.356, 8.911], [3.092, 10.142, 5.298], [4.138, 3.494, 8.559], [4.233, 9.74, 18.617], [0.288, 7.976, 21.373], [0.337, 9.728, 23.328], [9.26, 7.247, 16.829], [1.702, 9.726, 21.853], [2.827, 10.068, 16.181], [6.162, 1.343, 17.437], [6.951, 2.719, 21.871], [0.53, 7.891, 19.231], [5.54, 0.974, 21.383], [7.734, 2.728, 17.541], [1.448, 4.592, 17.459], [9.543, 4.47, 22.963], [7.879, 2.87, 15.581], [8.395, 9.723, 23.393], [0.398, 4.6, 19.105], [1.476, 0.725, 17.775], [8.063, 4.469, 21.584], [8.644, 7.37, 13.443], [6.951, 6.22, 21.871], [3.138, 9.724, 23.387], [8.397, 6.223, 23.393], [1.702, 2.725, 21.85], [1.58, 9.697, 19.751], [5.503, 8.1, 19.277], [4.208, 2.73, 19.142], [1.399, 5.231, 14.65], [6.954, 9.721, 21.867], [9.642, 9.394, 18.788], [6.558, 9.768, 19.751], [5.581, 2.719, 23.344], [5.536, 4.469, 21.385], [1.701, 6.226, 21.853], [2.817, 7.976, 21.569], [6.469, 4.592, 17.712], [8.066, 7.971, 21.58], [9.541, 7.972, 22.963], [5.254, 4.382, 19.343], [9.599, 6.373, 19.38], [5.537, 7.965, 21.384], [8.396, 2.719, 23.396], [9.543, 0.973, 22.962], [5.582, 6.218, 23.344], [0.152, 0.87, 19.21], [0.286, 4.474, 21.371], [5.377, 1.066, 19.232], [1.717, 8.163, 17.662], [6.68, 7.67, 17.746], [0.338, 2.725, 23.328], [2.183, 3.888, 15.795], [6.741, 2.748, 19.671], [4.284, 4.473, 22.965], [5.581, 9.722, 23.334], [5.243, 6.17, 16.64], [4.112, 4.709, 15.914], [2.82, 0.974, 21.567], [9.099, 1.443, 18.122], [4.285, 7.972, 22.965], [6.939, 6.02, 15.499], [7.418, 9.324, 15.61], [8.934, 9.193, 16.887], [2.816, 4.478, 21.569], [0.337, 6.223, 23.329], [6.765, 7.776, 14.409], [0.291, 0.979, 21.371], [4.286, 0.972, 22.964], [0.936, 2.727, 19.687], [9.101, 4.339, 17.903], [8.068, 0.972, 21.576], [8.068, 6.128, 18.195], [3.139, 2.724, 23.38], [3.139, 6.226, 23.384], [4.498, 6.243, 18.586], [7.665, 2.377, 12.162], [4.36, 4.626, 12.419], [2.517, 9.736, 17.977], [1.322, 0.6, 15.94], [9.375, 5.147, 15.192], [2.226, 7.914, 15.15], [6.772, 6.216, 19.816], [1.573, 6.165, 19.772], [10.271, 10.132, 15.863], [4.848, 7.801, 15.604], [0.873, 2.363, 15.671], [5.618, 3.537, 14.404], [5.147, 10.308, 15.765], [9.543, 1.577, 14.206], [3.813, 0.223, 12.92], [1.938, 5.169, 12.332]]}, "run_times": ["melt and quench of 2 cells with the learned potential PET-MAD, 64 runs (161 atoms): 2,512 to 5,317 s each on 4 vCPUs (AMD EPYC, Intel Xeon).", "r²SCAN relaxation, 128 runs (161 atoms): 124 to 1,238 s each on 16 vCPUs (AMD EPYC, Intel Xeon).", "HSE06 single point, 4 runs (161 atoms): 548 to 778 s each on 16 vCPUs (AMD EPYC, Intel Xeon)."]}